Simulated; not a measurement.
{"formula": "ScMgGe", "space_group": "P-62m", "property": "optical response and colour of a metal", "method": {"name": "r²SCAN", "program": "dft", "known_error": "In our tests on 21 metals, its reflectance near 633 nm missed the measured one by 4 percentage points in the median, but by 19 to 28 in copper, TiN and AuAl₂, and in an earlier test by 38 in VN."}, "notes": ["The spectrum is that of independent particles, without local fields or spin–orbit coupling. The free electrons' damping isn't calculated, but taken as 0.1 eV. The transitions between bands are smeared by 0.1 eV, and their lifetimes, which would smooth peaks and dips, are left out.", "A reflectance is a flat surface's at normal incidence, and the colour is that of its mirror reflection in daylight. They and ε are means over polarisations. The film is free-standing and has that mean ε, and the sunlight is AM1.5G. The sphere is far smaller than the wavelength, and a value for a range is a mean over photon energy.", "These are the figures of the magnetic order that is given, and can change much with that order. The plasma energy and colour can be far off if the moments are false.", "The lowest plasmon is taken as the first energy at which ε₁ rises through zero with an ε₂ under 2, or under 5 if that zero is sharp. The strongest peak of energy loss can lie far higher. Over 8 eV ε₁ often grazes zero, so the plasmon can be many eV wide, and another zero could have counted. Its energy hasn't been tested against measurement.", "The remaining notes are on the crystal's structure and ground state.", "r²SCAN can give a metal moments that are too large, or that the real one lacks, and can choose the wrong order."], "values": {"unscreened_plasma_energy_of_free_electrons_eV": 1.64, "least_unscreened_plasma_energy_over_polarisations_eV": 1.49, "polarisation_of_plasmon_and_onset": "along c", "lowest_plasmon_eV": 14.82, "interband_onset_eV": null, "reflectance_percent": {"450 nm": 54, "550 nm": 51, "633 nm": 49, "650 nm": 48}, "permittivity_at_633_nm": {"ε1": 17, "ε2": 20}, "interband_ε2": {"0.5 eV": 41, "0.75 eV": 26, "1 eV": 18, "1.25 eV": 12, "1.5 eV": 12, "2 eV": 21, "3 eV": 19, "5 eV": 9.8}, "colour_CIELAB": {"L*": 77, "a*": -1, "b*": -3, "C*": 3}, "sunlight_absorbed_by_an_opaque_piece_percent": 52, "daylight_through_a_10_nm_film_percent": 19, "width_of_hyperbolic_range_eV": 0.0, "absorption_of_a_small_sphere_in_water_um2_per_um3": {"400 to 700 nm": 9.6, "700 to 1350 nm": 4.7}, "mean_interband_ε2_from_800_to_2500_nm": 21}, "structure": {"cell": {"a": 7.101, "c": 4.043}, "sites": [["Sc", "3f", 0.4034, 0, 0], ["Mg", "3g", 0.7452, 0, 0.5], ["Ge", "1a", 0, 0, 0], ["Ge", "2d", "1/3", "2/3", 0.5]], "relaxed_in": "r²SCAN", "starting_structure": "a calculated one from the Alexandria database"}, "ground_state": {"method": "r²SCAN", "program": "dft", "energy_above_hull_meV_per_atom": 62, "magnetic_order": "ferromagnetic"}, "notes_on_the_results": {"notes": ["The free electrons' plasma energy is 1.64 eV (1.5 across c and 1.9 along c). The plasmon is given for light polarised along c, where the crystal conducts best. That polarisation's ε₁ first rises through zero at 0.27 eV, but with an ε₂ of 31 that is too damped to count as a plasmon. The lowest zero that is sharp, or has little loss, is the plasmon at 14.82 eV.", "Up to 8 eV, the mean ε₂ of the transitions between bands has local peaks of 41 at 0.5 eV and 23 at 2.6 eV. For light polarised along c, the ε₂ of the transitions between bands is already over 1 at 0.3 eV, the lowest energy that is looked at, so no onset is given. A clear window, in which it stays under 1 just above the plasmon, is looked for only where the plasmon lies under 5 eV.", "At 633 nm, by axis, ε is 18 + 25i across c and 14 + 12i along c. Depending on the polarisation, it reflects 53% across c and 41% along c, a contrast of 11 points by the unrounded values.", "Between 0.5 and 5 eV, a small sphere of it in water absorbs with its most prominent peak at 1.38 eV, where its cross-section for each volume is 5.2 μm² per μm³ and ε is 5.1 + 11i for the polarisation that absorbs most. By 5 eV that cross-section has risen further, to 55. The sphere's plasmon needs ε₁ near −3.5 and a small ε₂.", "From 2.77 eV to 3.21 eV, ε₁ is negative for one polarisation and positive for another, and that is the widest of several such stretches. But to count as hyperbolic it has to be larger in size than ε₂ in both, and no such range is 0.05 eV wide. Within that stretch it comes nearest at 3.00 eV, where ε is −2.2 + 19i across c and 2.2 + 19i along c."]}, "run_times": {"this_property": ["r²SCAN single point with independent-particle optics (9 atoms, 588 k-points, 122 bands, k·p interpolation between the k-points, spin-polarised): 3.7 min on 4 vCPUs (Intel Xeon)."]}}